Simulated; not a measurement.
{"series": "on hydroxylated α-Al₂O₃(0001), with 15.3 bridging OH per nm²: first MCl₅ binds at O–H and loses Cl as HCl; and in this step H₂O replaces the grafted group's Cl with OH, releasing HCl", "what_changes": "the central atom M", "about": "These values are gathered from the members' own records, and the series may have further members that aren't given here. A pair of members is compared in the methods that have both. The methods disagree on it if two put it in opposite orders, each by more than any stated margin, and it's otherwise too close to tell if one is within that margin. Signs are counted likewise. A percentage is null where the mean size is within the margin. Agreement between methods doesn't show that they're right.", "quantities": [{"quantity": "the barrier from the lowest earlier minimum on the surface to the saddle, in eV", "methods_and_checks": ["Plane-wave PAW DFT on slabs in the DFT code, with no zero-point terms. A learned potential proposed the structures, r²SCAN+rVV10 converged them, and any other method is a single point on those. This sort of step missed our check against measurements. Against 4 measured apparent activation energies, of silanes with silica's OH and of water with Al–CH₃, with zero-point terms added, r²SCAN+rVV10 was off by 0.27 eV on average (31% of their mean size), and too low in 2. On the same structures the error was 0.26 eV (30%) in HSE06-D3(BJ), 0.28 eV (33%) in rev-vdW-DF2, 0.48 eV (56%) in RPBE. Of 5 differences over 0.3 eV between those cases, r²SCAN+rVV10 had the right sign in 3, and was off by 0.45 eV (55%) on average. One reference was measured in supercritical CO₂, and one is our slope through two measured rates. No barrier of a metal precursor, or on a nitride, was checked. As a rough test of energies, one molecule's ligand exchanges in r²SCAN+rVV10 released this share of a whole cycle's measured heat, which includes the film's condensation: 72% for Al₂O₃. RPBE has no dispersion term, so can put a state that dispersion binds, as it does a large adsorbed molecule, far too high. The methods' agreement is therefore also counted without it."], "members": [{"member": "Mo", "r²SCAN+rVV10": 0.84, "HSE06-D3(BJ)": 0.89, "rev-vdW-DF2": 0.82, "RPBE": 0.64, "ωB97M-V": 0.91}, {"member": "W", "r²SCAN+rVV10": 0.87, "HSE06-D3(BJ)": 0.87, "rev-vdW-DF2": 0.78, "RPBE": 0.68, "ωB97M-V": 1.01}], "agreement": {"margin": 0.03, "all methods but RPBE": {"on_each_member's_sign": {"agree": 2, "disagree": 0}, "on_each_pair's_order": {"agree": 0, "disagree": 1}}, "all methods": {"on_each_member's_sign": {"agree": 2, "disagree": 0}, "on_each_pair's_order": {"agree": 0, "disagree": 1}}, "HSE06-D3(BJ) against r²SCAN+rVV10": {"on_each_member's_sign": {"agree": 2, "disagree": 0}, "on_each_pair's_order": {"agree": 0, "disagree": 0, "too_close_to_tell": 1}, "mean_difference": 0.025, "mean_absolute_difference_as_percent_of_the_mean_size": 2.9, "mean_absolute_difference_in_changes_between_members_as_percent_of_their_mean_size": 166.7}, "rev-vdW-DF2 against r²SCAN+rVV10": {"on_each_member's_sign": {"agree": 2, "disagree": 0}, "on_each_pair's_order": {"agree": 0, "disagree": 0, "too_close_to_tell": 1}, "mean_difference": -0.055, "mean_absolute_difference_as_percent_of_the_mean_size": 6.4, "mean_absolute_difference_in_changes_between_members_as_percent_of_their_mean_size": 233.3}, "ωB97M-V against r²SCAN+rVV10": {"on_each_member's_sign": {"agree": 2, "disagree": 0}, "on_each_pair's_order": {"agree": 0, "disagree": 0, "too_close_to_tell": 1}, "mean_difference": 0.105, "mean_absolute_difference_as_percent_of_the_mean_size": 12.3, "mean_absolute_difference_in_changes_between_members_as_percent_of_their_mean_size": 233.3}, "RPBE against r²SCAN+rVV10": {"on_each_member's_sign": {"agree": 2, "disagree": 0}, "on_each_pair's_order": {"agree": 0, "disagree": 0, "too_close_to_tell": 1}, "mean_difference": -0.195, "mean_absolute_difference_as_percent_of_the_mean_size": 22.8, "mean_absolute_difference_in_changes_between_members_as_percent_of_their_mean_size": 33.3}}}, {"quantity": "the largest rise on the whole way from the reactants to the products, any desorption included, in eV", "methods_and_checks": ["Plane-wave PAW DFT on slabs in the DFT code, with no zero-point terms. A learned potential proposed the structures, r²SCAN+rVV10 converged them, and any other method is a single point on those. This sort of step missed our check against measurements. Against 4 measured apparent activation energies, of silanes with silica's OH and of water with Al–CH₃, with zero-point terms added, r²SCAN+rVV10 was off by 0.27 eV on average (31% of their mean size), and too low in 2. On the same structures the error was 0.26 eV (30%) in HSE06-D3(BJ), 0.28 eV (33%) in rev-vdW-DF2, 0.48 eV (56%) in RPBE. Of 5 differences over 0.3 eV between those cases, r²SCAN+rVV10 had the right sign in 3, and was off by 0.45 eV (55%) on average. One reference was measured in supercritical CO₂, and one is our slope through two measured rates. No barrier of a metal precursor, or on a nitride, was checked. As a rough test of energies, one molecule's ligand exchanges in r²SCAN+rVV10 released this share of a whole cycle's measured heat, which includes the film's condensation: 72% for Al₂O₃. RPBE has no dispersion term, so can put a state that dispersion binds, as it does a large adsorbed molecule, far too high. The methods' agreement is therefore also counted without it."], "members": [{"member": "Mo", "r²SCAN+rVV10": 1.0, "HSE06-D3(BJ)": 1.05, "rev-vdW-DF2": 0.96, "RPBE": 0.64, "ωB97M-V": 0.98}, {"member": "W", "r²SCAN+rVV10": 0.93, "HSE06-D3(BJ)": 0.91, "rev-vdW-DF2": 0.83, "RPBE": 0.68, "ωB97M-V": 1.01}], "agreement": {"margin": 0.03, "all methods but RPBE": {"on_each_member's_sign": {"agree": 2, "disagree": 0}, "on_each_pair's_order": {"agree": 0, "disagree": 0, "too_close_to_tell": 1}}, "all methods": {"on_each_member's_sign": {"agree": 2, "disagree": 0}, "on_each_pair's_order": {"agree": 0, "disagree": 1}}, "HSE06-D3(BJ) against r²SCAN+rVV10": {"on_each_member's_sign": {"agree": 2, "disagree": 0}, "on_each_pair's_order": {"agree": 1, "disagree": 0}, "mean_difference": 0.015, "mean_absolute_difference_as_percent_of_the_mean_size": 3.6, "mean_absolute_difference_in_changes_between_members_as_percent_of_their_mean_size": 100.0}, "rev-vdW-DF2 against r²SCAN+rVV10": {"on_each_member's_sign": {"agree": 2, "disagree": 0}, "on_each_pair's_order": {"agree": 1, "disagree": 0}, "mean_difference": -0.07, "mean_absolute_difference_as_percent_of_the_mean_size": 7.3, "mean_absolute_difference_in_changes_between_members_as_percent_of_their_mean_size": 85.7}, "ωB97M-V against r²SCAN+rVV10": {"on_each_member's_sign": {"agree": 2, "disagree": 0}, "on_each_pair's_order": {"agree": 0, "disagree": 0, "too_close_to_tell": 1}, "mean_difference": 0.03, "mean_absolute_difference_as_percent_of_the_mean_size": 5.2, "mean_absolute_difference_in_changes_between_members_as_percent_of_their_mean_size": 142.9}, "RPBE against r²SCAN+rVV10": {"on_each_member's_sign": {"agree": 2, "disagree": 0}, "on_each_pair's_order": {"agree": 0, "disagree": 1}, "mean_difference": -0.305, "mean_absolute_difference_as_percent_of_the_mean_size": 31.6, "mean_absolute_difference_in_changes_between_members_as_percent_of_their_mean_size": 157.1}}}, {"quantity": "the saddle's energy from the gas, in eV", "methods_and_checks": ["Plane-wave PAW DFT on slabs in the DFT code, with no zero-point terms. A learned potential proposed the structures, r²SCAN+rVV10 converged them, and any other method is a single point on those. This sort of step missed our check against measurements. Against 4 measured apparent activation energies, of silanes with silica's OH and of water with Al–CH₃, with zero-point terms added, r²SCAN+rVV10 was off by 0.27 eV on average (31% of their mean size), and too low in 2. On the same structures the error was 0.26 eV (30%) in HSE06-D3(BJ), 0.28 eV (33%) in rev-vdW-DF2, 0.48 eV (56%) in RPBE. Of 5 differences over 0.3 eV between those cases, r²SCAN+rVV10 had the right sign in 3, and was off by 0.45 eV (55%) on average. One reference was measured in supercritical CO₂, and one is our slope through two measured rates. No barrier of a metal precursor, or on a nitride, was checked. As a rough test of energies, one molecule's ligand exchanges in r²SCAN+rVV10 released this share of a whole cycle's measured heat, which includes the film's condensation: 72% for Al₂O₃. RPBE has no dispersion term, so can put a state that dispersion binds, as it does a large adsorbed molecule, far too high. The methods' agreement is therefore also counted without it."], "members": [{"member": "Mo", "r²SCAN+rVV10": 0.08, "HSE06-D3(BJ)": 0.19, "rev-vdW-DF2": 0.12, "RPBE": 0.35, "ωB97M-V": 0.19}, {"member": "W", "r²SCAN+rVV10": 0.15, "HSE06-D3(BJ)": 0.28, "rev-vdW-DF2": 0.18, "RPBE": 0.43, "ωB97M-V": 0.3}], "agreement": {"margin": 0.03, "all methods but RPBE": {"on_each_member's_sign": {"agree": 2, "disagree": 0}, "on_each_pair's_order": {"agree": 1, "disagree": 0}}, "all methods": {"on_each_member's_sign": {"agree": 2, "disagree": 0}, "on_each_pair's_order": {"agree": 1, "disagree": 0}}, "HSE06-D3(BJ) against r²SCAN+rVV10": {"on_each_member's_sign": {"agree": 2, "disagree": 0}, "on_each_pair's_order": {"agree": 1, "disagree": 0}, "mean_difference": 0.12, "mean_absolute_difference_as_percent_of_the_mean_size": 104.3, "mean_absolute_difference_in_changes_between_members_as_percent_of_their_mean_size": 28.6}, "rev-vdW-DF2 against r²SCAN+rVV10": {"on_each_member's_sign": {"agree": 2, "disagree": 0}, "on_each_pair's_order": {"agree": 1, "disagree": 0}, "mean_difference": 0.035, "mean_absolute_difference_as_percent_of_the_mean_size": 30.4, "mean_absolute_difference_in_changes_between_members_as_percent_of_their_mean_size": 14.3}, "ωB97M-V against r²SCAN+rVV10": {"on_each_member's_sign": {"agree": 2, "disagree": 0}, "on_each_pair's_order": {"agree": 1, "disagree": 0}, "mean_difference": 0.13, "mean_absolute_difference_as_percent_of_the_mean_size": 113.0, "mean_absolute_difference_in_changes_between_members_as_percent_of_their_mean_size": 57.1}, "RPBE against r²SCAN+rVV10": {"on_each_member's_sign": {"agree": 2, "disagree": 0}, "on_each_pair's_order": {"agree": 1, "disagree": 0}, "mean_difference": 0.275, "mean_absolute_difference_as_percent_of_the_mean_size": 239.1, "mean_absolute_difference_in_changes_between_members_as_percent_of_their_mean_size": 14.3}}}, {"quantity": "the adsorption energy, in eV", "methods_and_checks": ["Plane-wave PAW DFT on slabs in the DFT code, with no zero-point terms. A learned potential proposed the structures, r²SCAN+rVV10 converged them, and any other method is a single point on those. This sort of step missed our check against measurements. Against 4 measured apparent activation energies, of silanes with silica's OH and of water with Al–CH₃, with zero-point terms added, r²SCAN+rVV10 was off by 0.27 eV on average (31% of their mean size), and too low in 2. On the same structures the error was 0.26 eV (30%) in HSE06-D3(BJ), 0.28 eV (33%) in rev-vdW-DF2, 0.48 eV (56%) in RPBE. Of 5 differences over 0.3 eV between those cases, r²SCAN+rVV10 had the right sign in 3, and was off by 0.45 eV (55%) on average. One reference was measured in supercritical CO₂, and one is our slope through two measured rates. No barrier of a metal precursor, or on a nitride, was checked. As a rough test of energies, one molecule's ligand exchanges in r²SCAN+rVV10 released this share of a whole cycle's measured heat, which includes the film's condensation: 72% for Al₂O₃. RPBE has no dispersion term, so can put a state that dispersion binds, as it does a large adsorbed molecule, far too high. The methods' agreement is therefore also counted without it."], "members": [{"member": "Mo", "r²SCAN+rVV10": -0.76, "HSE06-D3(BJ)": -0.7, "rev-vdW-DF2": -0.69, "RPBE": -0.29, "ωB97M-V": -0.72}, {"member": "W", "r²SCAN+rVV10": -0.72, "HSE06-D3(BJ)": -0.59, "rev-vdW-DF2": -0.6, "RPBE": -0.25, "ωB97M-V": -0.71}], "agreement": {"margin": 0.03, "all methods but RPBE": {"on_each_member's_sign": {"agree": 2, "disagree": 0}, "on_each_pair's_order": {"agree": 0, "disagree": 0, "too_close_to_tell": 1}}, "all methods": {"on_each_member's_sign": {"agree": 2, "disagree": 0}, "on_each_pair's_order": {"agree": 0, "disagree": 0, "too_close_to_tell": 1}}, "HSE06-D3(BJ) against r²SCAN+rVV10": {"on_each_member's_sign": {"agree": 2, "disagree": 0}, "on_each_pair's_order": {"agree": 1, "disagree": 0}, "mean_difference": 0.095, "mean_absolute_difference_as_percent_of_the_mean_size": 12.8, "mean_absolute_difference_in_changes_between_members_as_percent_of_their_mean_size": 175.0}, "rev-vdW-DF2 against r²SCAN+rVV10": {"on_each_member's_sign": {"agree": 2, "disagree": 0}, "on_each_pair's_order": {"agree": 1, "disagree": 0}, "mean_difference": 0.095, "mean_absolute_difference_as_percent_of_the_mean_size": 12.8, "mean_absolute_difference_in_changes_between_members_as_percent_of_their_mean_size": 125.0}, "ωB97M-V against r²SCAN+rVV10": {"on_each_member's_sign": {"agree": 2, "disagree": 0}, "on_each_pair's_order": {"agree": 0, "disagree": 0, "too_close_to_tell": 1}, "mean_difference": 0.025, "mean_absolute_difference_as_percent_of_the_mean_size": 3.4, "mean_absolute_difference_in_changes_between_members_as_percent_of_their_mean_size": 75.0}, "RPBE against r²SCAN+rVV10": {"on_each_member's_sign": {"agree": 2, "disagree": 0}, "on_each_pair's_order": {"agree": 1, "disagree": 0}, "mean_difference": 0.47, "mean_absolute_difference_as_percent_of_the_mean_size": 63.5, "mean_absolute_difference_in_changes_between_members_as_percent_of_their_mean_size": 0.0}}}, {"quantity": "the reaction energy, in eV", "methods_and_checks": ["Plane-wave PAW DFT on slabs in the DFT code, with no zero-point terms. A learned potential proposed the structures, r²SCAN+rVV10 converged them, and any other method is a single point on those. This sort of step missed our check against measurements. Against 4 measured apparent activation energies, of silanes with silica's OH and of water with Al–CH₃, with zero-point terms added, r²SCAN+rVV10 was off by 0.27 eV on average (31% of their mean size), and too low in 2. On the same structures the error was 0.26 eV (30%) in HSE06-D3(BJ), 0.28 eV (33%) in rev-vdW-DF2, 0.48 eV (56%) in RPBE. Of 5 differences over 0.3 eV between those cases, r²SCAN+rVV10 had the right sign in 3, and was off by 0.45 eV (55%) on average. One reference was measured in supercritical CO₂, and one is our slope through two measured rates. No barrier of a metal precursor, or on a nitride, was checked. As a rough test of energies, one molecule's ligand exchanges in r²SCAN+rVV10 released this share of a whole cycle's measured heat, which includes the film's condensation: 72% for Al₂O₃. RPBE has no dispersion term, so can put a state that dispersion binds, as it does a large adsorbed molecule, far too high. The methods' agreement is therefore also counted without it."], "members": [{"member": "Mo", "r²SCAN+rVV10": 0.23, "HSE06-D3(BJ)": 0.35, "rev-vdW-DF2": 0.26, "RPBE": 0.28, "ωB97M-V": 0.26}, {"member": "W", "note": "In RPBE another of its products lies lower.", "r²SCAN+rVV10": 0.03, "HSE06-D3(BJ)": 0.23, "rev-vdW-DF2": 0.08, "RPBE": 0.64, "ωB97M-V": 0.07}], "agreement": {"margin": 0.03, "all methods but RPBE": {"on_each_member's_sign": {"agree": 1, "disagree": 0, "too_close_to_tell": 1}, "on_each_pair's_order": {"agree": 1, "disagree": 0}}, "all methods": {"on_each_member's_sign": {"agree": 1, "disagree": 0, "too_close_to_tell": 1}, "on_each_pair's_order": {"agree": 0, "disagree": 1}}, "HSE06-D3(BJ) against r²SCAN+rVV10": {"on_each_member's_sign": {"agree": 1, "disagree": 0, "too_close_to_tell": 1}, "on_each_pair's_order": {"agree": 1, "disagree": 0}, "mean_difference": 0.16, "mean_absolute_difference_as_percent_of_the_mean_size": 123.1, "mean_absolute_difference_in_changes_between_members_as_percent_of_their_mean_size": 40.0}, "rev-vdW-DF2 against r²SCAN+rVV10": {"on_each_member's_sign": {"agree": 1, "disagree": 0, "too_close_to_tell": 1}, "on_each_pair's_order": {"agree": 1, "disagree": 0}, "mean_difference": 0.04, "mean_absolute_difference_as_percent_of_the_mean_size": 30.8, "mean_absolute_difference_in_changes_between_members_as_percent_of_their_mean_size": 10.0}, "ωB97M-V against r²SCAN+rVV10": {"on_each_member's_sign": {"agree": 1, "disagree": 0, "too_close_to_tell": 1}, "on_each_pair's_order": {"agree": 1, "disagree": 0}, "mean_difference": 0.035, "mean_absolute_difference_as_percent_of_the_mean_size": 26.9, "mean_absolute_difference_in_changes_between_members_as_percent_of_their_mean_size": 5.0}, "RPBE against r²SCAN+rVV10": {"on_each_member's_sign": {"agree": 1, "disagree": 0, "too_close_to_tell": 1}, "on_each_pair's_order": {"agree": 0, "disagree": 1}, "mean_difference": 0.33, "mean_absolute_difference_as_percent_of_the_mean_size": 253.8, "mean_absolute_difference_in_changes_between_members_as_percent_of_their_mean_size": 280.0}}}]}